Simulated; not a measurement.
{"step": "SiH2N(CH3)2* → N(CH3)2* + SiH2*", "face": "ScSi(010)", "about": "Part of a network of reactions for the thermal atomic layer deposition of ScSi on itself. The slab was cut from the crystal at rev-vdW-DF2's lattice (a = 3.975, b = 9.870, c = 3.658 Å), and is 7.6 Å thick, with its lowest 50% of atoms held and Sc and Si outermost. In rev-vdW-DF2 it had the lowest surface energy of 26 endings of 9 low-index faces that aren't polar, each in its smallest cell, at chemical potentials midway between those of the film's equilibria with its two neighbouring solids. In rev-vdW-DF2's tests of this slab with Cl, CO and an adatom, a finer k-mesh than the energies' moved an energy of adsorption by up to 0.01 eV (0.6%), a wider cell (where the site was the same) by 0.007 eV (0.3%), and more held layers by 0.02 eV (1.1%), where the percentages are of those energies' mean size. Its low work function can bring the program's warning of density in the vacuum, but 7.5 Å more vacuum moved the energies of HN(CH₃)₂, CH₃ and Br by at most 0.001 eV (0.1% of their binding).", "method": "Plane-wave PAW DFT in our DFT code. rev-vdW-DF2 made the structures and vibrations, from starts that learned potentials proposed, and r²SCAN+rVV10, optB88-vdW and RPBE are single points on those structures. optB88-vdW is close kin to rev-vdW-DF2, so their agreement shows little, and RPBE has no dispersion, so it binds large fragments too weakly. A star marks what is adsorbed. Each fragment is alone in its cell on a clean face, where a film that grows is crowded and rough. Energies are electronic, with no zero-point energy unless they say so. The slab is Sc32Si32, with its lowest 32 atoms held, in a cell of 1.16 nm² by 25 Å, with a dipole correction. Its k-mesh is 2×2 shifted for structures and 3×3 for energies, which are extrapolated from a Gaussian smearing of 0.2 eV. Each energy had a search for lower electronic states. rev-vdW-DF2's also tested for a magnet, and the other methods have spin only where it found one. Wavenumbers are with the slab held still, so by the reduced mass the stretch of a bond to one of its atoms is too low, by up to about half where that atom is much the lighter. Reactants and products are each at their lowest found, and apart, from runs that aren't among those timed here. Atoms count as bonded within 1.22 times the sum of their covalent radii plus 0.1 Å, and hollows of different stacking aren't told apart.", "search": "The learned potential PET-MAD began 18 scans and 40 guesses with the bonds half made, and refined the lowest, which it also tried at 24 other places. Another learned potential climbed from 32 copies of the lowest tops. DFT tried 1 of the lowest paths, and a lower one may exist. Moves between sites and conformers are taken to be faster than the step. One calculator jumped between all these structures, which is the likely cause of any warning on its trajectory's energy.", "known_errors": ["Against 15 barriers of small molecules on Ru, Rh, Ir and NiAl, derived from measurements (three are those of functionals that match molecular beams, one of them RPBE), the mean absolute error was 0.41 eV (46% of the mean size) in rev-vdW-DF2, 0.50 (55%) in r²SCAN+rVV10, 0.35 (39%) in optB88-vdW and 0.16 (18%) in RPBE. On average rev-vdW-DF2 put the 7 from the gas 0.56 eV (77%) too low, the 5 splittings on the surface 0.29 eV (31%) too low and the 3 recombinations 0.28 eV (22%) too high. In rev-vdW-DF2, 29 differences between them of over 0.2 eV (0.87 on average) were 58% off, and 86% had the right sign. So rev-vdW-DF2 missed our pass mark (0.2 eV and 25%, with differences under 50% off and 85% right in sign). RPBE met it. Trends between faces are barely tested. No measured case had a halogen, a precursor or a large ligand, or was on Mo or a silicide.", "A random 162 steps were searched again on PET-MAD alone, about three times as hard and from another seed. In rev-vdW-DF2 its top was over 0.1 eV lower (about 14% of a typical barrier) in 24, and that much higher in 11. Only 10 of the lower ones were converged saddles that lead to the products, and those were at most 0.5 eV lower.", "As a test of the program alone, VASP made r²SCAN+rVV10 single points on the same structures for 1099 steps of smaller fragments without spin. Its barriers differed from our DFT code's by a mean 0.004 eV (0.6% of their mean size), and by at most 0.03."], "outcome": "On the lowest proposed path DFT found no saddle, and its start relaxed straight to the products. The top is no stationary point: DFT relaxed it with its reacting coordinates held where PET-MAD's path was highest, and with springs on any other bond within the adsorbate that was about to part.", "top_above_the_reactants_eV": {"rev-vdW-DF2": 0.21, "r²SCAN+rVV10": 0.24, "optB88-vdW": 0.26, "RPBE": 0.34, "range": "0.13 eV, 50% of their mean size (0.05 eV without RPBE)"}, "reaction_energy_eV": {"rev-vdW-DF2": -0.17, "r²SCAN+rVV10": -0.17, "optB88-vdW": -0.11, "RPBE": -0.17, "range": "0.06 eV, 39% of their mean size (0.06 eV without RPBE)", "signs": "agree"}, "rates": {"about": "By transition-state theory, at kT/h over the highest in free energy of the top and the two sides, with no tunnelling, diffusion or count of equivalent paths. Where two fragments meet, a constant is per site, and is to be multiplied by both coverages. The adsorbate's atoms vibrate harmonically on a rigid slab, with imaginary modes and those under 50 cm⁻¹ raised to that, which understates the entropy of what is loosely bound.", "°C": [200, 300, 400], "forward": {"rev-vdW-DF2_zero_point_change_to_the_top_eV": -0.09, "rev-vdW-DF2_prefactor_over_the_top_at_300_°C_per_s": "3.3e+12", "log10_rate_constant_per_s": {"rev-vdW-DF2": [11.2, 11.5, 11.6], "r²SCAN+rVV10": [10.8, 11.2, 11.4], "optB88-vdW": [10.6, 11.0, 11.2], "RPBE": [9.8, 10.3, 10.7], "range": [1.4, 1.2, 0.9], "range_without_RPBE": [0.6, 0.5, 0.4]}}, "backward": {"rev-vdW-DF2_zero_point_change_to_the_top_eV": 0.06, "rev-vdW-DF2_prefactor_over_the_top_at_300_°C_per_s": "5.5e+12", "log10_rate_constant_per_s": {"rev-vdW-DF2": [8.0, 8.8, 9.4], "r²SCAN+rVV10": [7.7, 8.6, 9.2], "optB88-vdW": [8.1, 8.9, 9.5], "RPBE": [6.7, 7.7, 8.5], "range": [1.4, 1.2, 1.0], "range_without_RPBE": [0.4, 0.3, 0.3]}}}, "in_rev-vdW-DF2": {"apart": {"SiH2N(CH3)2*": "N to 1 Sc; Si to 2 Sc", "N(CH3)2*": "N to 2 Sc", "SiH2*": "Si to 4 Sc and 1 Si; H to 2 Sc (×2)"}, "along_the_path": {"top": {"eV_against_the_top_on_the_structures_mesh": 0.0, "parting_N5–Si10_Å": 2.25, "bonded": "N to 1 Sc; Si to 4 Sc and 1 Si; H to 1 Sc (×2)"}, "after": {"eV_against_the_top_on_the_structures_mesh": -0.23, "parting_N5–Si10_Å": 3.53, "bonded": "N to 1 Sc; Si to 3 Sc and 1 Si; H to 1 Sc"}}, "at_the_top": {"bonds_to_the_slab_Å": {"N5–Sc(s)": [2.16], "Si10–Si(s)": [2.42], "Si10–Sc(s)": [3.01, 3.16, 3.17, 3.23], "H11–Sc(s)": [2.27], "H12–Sc(s)": [1.96]}, "own_bonds_Å": {"C1–N5": 1.47, "N5–C6": 1.47, "N5–Si10": 2.25, "Si10–H11": 1.58, "Si10–H12": 1.72}, "bader_charge_e": -1.13, "bader_charges_e": {"C1": 0.31, "N5": -1.2, "C6": 0.31, "Si10": 0.9}, "work_function_eV": {"clean": 2.93, "with_it": 3.37}, "d_band_centre_of_the_bonded_atoms_when_clean_eV": 1.38, "largest_move_of_a_slab_atom_Å": 0.23, "wavenumbers_cm-1": "100i 61 94 113 144 160 212 230 248 259 333 467 497 666 887 892 965 1026 1062 1101 1109 1199 1339 1376 1401 1411 1428 1432 1447 1667 2848 2855 2884 2899 2977 2994", "structure_Å": "C1 0.00 0.00 3.04; H2 -0.88 -0.38 2.51; H3 0.07 -0.53 4.01; H4 -0.17 1.07 3.26; N5 1.21 -0.19 2.24; C6 2.37 0.20 3.05; H7 3.31 0.04 2.50; H8 2.31 1.27 3.33; H9 2.42 -0.38 4.00; Si10 1.28 -2.39 1.77; H11 2.83 -2.19 2.01; H12 1.78 -4.04 1.74; Sc(s) 1.21 0.32 0.14; Si(s) 1.42 -2.35 -0.64; Sc(s) 4.05 -2.37 0.10; Sc(s) -1.22 -2.38 0.10; Sc(s) 1.62 -5.03 0.05"}}, "run_times": ["a search for a fragment's poses with the learned potential PET-MAD (76 atoms): 342 s on 16 vCPUs (Intel Xeon).", "a search for a step's saddles with the learned potential PET-MAD (76 atoms): 1,215 s on 16 vCPUs (AMD EPYC).", "rev-vdW-DF2 search for a saddle and its ends in our DFT code, with the learned potential PET-MAD choosing the steps (76 atoms): 916 s on 16 vCPUs (Intel Xeon).", "rev-vdW-DF2 relaxation of a slab in our DFT code (64 atoms): 66 s on 16 vCPUs (Intel Xeon).", "rev-vdW-DF2 single point on a slab in our DFT code, with a search for lower electronic states, 3 runs (64 to 76 atoms): 26 to 334 s each on 16 vCPUs (AMD EPYC, Intel Xeon).", "r²SCAN+rVV10 single point on a slab in our DFT code, with a search for lower electronic states, 2 runs (64 to 76 atoms): 99 to 220 s each on 16 vCPUs (AMD EPYC, Intel Xeon).", "optB88-vdW single point on a slab in our DFT code, with a search for lower electronic states, 2 runs (64 to 76 atoms): 34 to 139 s each on 16 vCPUs (AMD EPYC, Intel Xeon).", "RPBE single point on a slab in our DFT code, with a search for lower electronic states, 2 runs (64 to 76 atoms): 48 to 71 s each on 16 vCPUs (AMD EPYC, Intel Xeon).", "searches for saddles and their ends with a learned potential, and not DFT (76 atoms): 9 s on one shared H100.", "rev-vdW-DF2 force constants of an adsorbate by finite differences in our DFT code, 2 runs (76 atoms): 320 to 833 s each on 16 vCPUs (AMD EPYC, Intel Xeon)."]}